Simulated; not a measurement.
{"formula": "Cu4CdZnSn2S8", "space_group": "P-42m", "property": "relaxed structure and formation energy", "method": {"name": "r²SCAN", "program": "dft", "known_error": "On compounds other than oxides and halides in our tests, it missed measured formation enthalpies by 0.06 eV per atom and volumes by 1.6% on average. Its competing phases and elements may have used any of our builds. Put on one zero, their energies agreed within 0.13 meV per atom in nine of ten, but about one magnetic run in fifty ended in another state."}, "notes": ["A learned potential took the relaxation's first steps, and DFT finished it. No distortion of lower symmetry was looked for, except any that an order of spins or orbitals brings, so the crystal may be unstable against one.", "The values with spin–orbit coupling rest on a further run, with no atom moved. All the others leave it out.", "The hull is built from a list of measured and predicted phases of these elements, in the same method. Most of those were relaxed by a learned potential and then loosely by DFT, which in a few left the potential's cell as it was.", "In our tests the cohesive energies of 22 transition metals missed by 0.4 eV per atom on average, and a compound carries its elements' errors in proportion.", "A label such as Sn1 counts that element's sites, in the structure's order.", "Our list of phases has no other structure of this formula, so none was compared.", "The relaxed crystal is itself among the listed phases, one from the Materials Project.", "r²SCAN puts Cu's and Ag's filled d levels too high, so such a compound's gap is typically 0.6 to 1.1 eV too narrow, and can close."], "caution": "Some of these results are doubtful; see the notes after them.", "structure": {"cell": {"a": 5.488, "c": 10.894}, "sites": [["Cu", "4m", 0, 0.5, 0.256], ["Cd", "1a", 0, 0, 0], ["Zn", "1b", 0.5, 0.5, 0.5], ["Sn", "1c", 0, 0, 0.5], ["Sn", "1d", 0.5, 0.5, 0], ["S", "4n", 0.2569, 0.2569, 0.142], ["S", "4n", 0.2558, 0.2558, 0.6303]], "relaxed_in": "r²SCAN", "before_relaxation": {"source": "a calculated one from the Materials Project", "space_group": "P-42m", "cell": {"a": 5.555, "c": 11.01}, "sites": [["Cu", "4m", 0, 0.5, 0.2528], ["Cd", "1a", 0, 0, 0], ["Zn", "1b", 0.5, 0.5, 0.5], ["Sn", "1c", 0, 0, 0.5], ["Sn", "1d", 0.5, 0.5, 0], ["S", "4n", 0.2559, 0.2559, 0.142], ["S", "4n", 0.2563, 0.2563, 0.6322]]}}, "values": {"formation_energy_eV_per_atom": -0.545, "energy_above_hull_meV_per_atom": 10, "cohesive_energy_eV_per_atom": 3.56, "band_gap_eV": 0.31, "density_g_per_cm3": 4.69, "volume_Å3_per_atom": 20.51, "magnetic_order": "none", "formation_energy_with_spin_orbit_eV_per_atom": -0.543, "band_gap_with_spin_orbit_eV": 0.29, "dimensions_of_bonding": 3, "is_polar": false, "nearest_neighbours_Å": {"Cu–S": 2.3, "Zn–S": 2.37, "Sn–S": 2.44, "Cd–S": 2.52}, "neighbours": {"Cu": "4 S at 2.30 Å [CuS₄ tetrahedron, angles 105 to 115°]", "Cd": "4 S at 2.52 Å [CdS₄ tetrahedron, angles 104 to 112°]", "Zn": "4 S at 2.37 Å [ZnS₄ tetrahedron]", "Sn1 and Sn2": "4 S at 2.44 Å [SnS₄ tetrahedron, angles 101 to 114°]", "S1": "2 Cu at 2.30 Å, 1 Sn at 2.44 Å and 1 Cd at 2.52 Å", "S2": "2 Cu at 2.30 Å, 1 Zn at 2.37 Å and 1 Sn at 2.44 Å"}, "shortest_distances_of_other_pairs_Å": {"Cu–Zn": 3.82, "Cu–Sn": 3.82, "Cu–Cu": 3.88, "Cd–Sn": 3.88, "Zn–Sn": 3.88, "Cu–Cd": 3.91}, "lowest_mixture_of_other_formulas": [{"formula": "Cu3SnS4", "space_group": "I-42m", "share_of_atoms": 0.667, "formation_energy_eV_per_atom": -0.435, "structure_is_from": "Alexandria"}, {"formula": "CdS", "space_group": "P6_3mc", "share_of_atoms": 0.125, "formation_energy_eV_per_atom": -0.81, "structure_is_from": "the Materials Project"}, {"formula": "ZnS", "space_group": "F-43m", "share_of_atoms": 0.125, "formation_energy_eV_per_atom": -0.982, "structure_is_from": "the Materials Project"}, {"formula": "SnS", "space_group": "Pnma", "share_of_atoms": 0.083, "formation_energy_eV_per_atom": -0.488, "structure_is_from": "the Materials Project"}], "energy_above_that_mixture_meV_per_atom": 10}, "notes_on_the_results": {"notes": ["Through its 4 S, Cu shares corners with 4 Cu (Cu–S–Cu 115°), 2 Cd, 2 Zn and 4 Sn. Through its 4 S, Cd shares corners with 8 Cu and 4 Sn. Through its 4 S, Zn shares corners with 8 Cu and 4 Sn. Through its 4 S, Sn1 shares corners with 8 Cu and 4 Zn. Through its 4 S, Sn2 shares corners with 8 Cu and 4 Cd.", "The formation energy is relative to fcc Cu, hcp Cd, hcp Zn, grey Sn and orthorhombic S₈.", "No moments survive from a start with parallel spins.", "Whether the band gap is direct is left open, since the calculated cell is nearly 2 copies of a smaller one, whose bands it folds together.", "Spin–orbit coupling changes the gap by at most a third, and on average narrows the direct gaps by under a third of the least one, so the bands are taken not to be inverted by it."]}, "run_times": {"relaxation_and_ground_state": ["The learned potential PET-MAD, first guess at the structure, which DFT may not use (16 atoms): 10 s on 4 vCPUs (Intel Xeon).", "r²SCAN single point, 5 runs (16 atoms): from 12 s (75 k-points, light settings) to 24 s (128 k-points) on 4 vCPUs (AMD EPYC), summing to 88 s.", "r²SCAN relaxation (16 atoms, 64 k-points, 4 steps): 9 s on 16 vCPUs (AMD EPYC).", "r²SCAN single point with band energies (16 atoms, 64 k-points, bands at 63 k-points): 11 s on 16 vCPUs (AMD EPYC).", "r²SCAN single point with band energies (16 atoms, 64 k-points, bands at 10 k-points): 18 s on 4 vCPUs (AMD EPYC).", "r²SCAN+SOC single point with band energies, 2 runs (16 atoms, 75 k-points): 20 s (with a search for the band edges over many further k-points) and 21 s (bands at 10 k-points) on 16 vCPUs (AMD EPYC).", "Together these used 24 vCPU-minutes."]}}